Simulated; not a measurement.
{"formula": "Cu2Au8Zn", "space_group": "C2/m", "property": "relaxed structure and formation energy", "method": {"name": "r²SCAN", "program": "dft", "known_error": "On alloys and other crystals with few anions or none in our tests, it missed measured formation enthalpies by 0.05 eV per atom and volumes by 1.5% on average. Its competing phases and elements may have used any of our builds. Put on one zero, their energies agreed within 0.13 meV per atom in nine of ten, but about one magnetic run in fifty ended in another state."}, "notes": ["A learned potential took the relaxation's first steps, and DFT finished it. No distortion of lower symmetry was looked for, except any that an order of spins or orbitals brings, so the crystal may be unstable against one.", "The values with spin–orbit coupling rest on a further run, with no atom moved. All the others leave it out.", "The hull is built from a list of measured and predicted phases of these elements, in the same method. Most of those were relaxed by a learned potential and then loosely by DFT, which in a few left the potential's cell as it was.", "In our tests the cohesive energies of 22 transition metals missed by 0.4 eV per atom on average, and a compound carries its elements' errors in proportion.", "The states at the Fermi level are averaged over about 0.1 eV.", "A label such as Au1 counts that element's sites, in the structure's order.", "The formation energy is relative to fcc Cu, fcc Au and hcp Zn.", "Our list of phases has no other structure of this formula, so none was compared."], "values": {"formation_energy_eV_per_atom": -0.061, "energy_above_hull_meV_per_atom": 19, "cohesive_energy_eV_per_atom": 3.39, "band_gap_eV": 0.0, "states_at_fermi_level_per_eV_per_atom": 0.3, "unenhanced_sommerfeld_coefficient_mJ_per_K2_per_mol_of_atoms": 0.7, "density_g_per_cm3": 16.47, "volume_Å3_per_atom": 16.21, "magnetic_order": "none", "formation_energy_with_spin_orbit_eV_per_atom": -0.067, "band_gap_with_spin_orbit_eV": 0.0, "states_at_fermi_level_with_spin_orbit_per_eV_per_atom": 0.31, "dimensions_of_bonding": 3, "is_polar": false, "nearest_neighbours_Å": {"Cu–Au": 2.67, "Au–Zn": 2.71}, "neighbours": {"Cu": "10 Au at 2.67 to 2.97 Å and 2 Cu at 2.96 Å [cuboctahedron]", "Au1": "3 Cu (2 at 2.71 and 1 at 2.72 Å), 8 Au at 2.82 to 3.06 Å and 1 Zn at 2.85 Å [cuboctahedron]", "Au2": "1 Zn at 2.71 Å, 3 Cu (1 at 2.73 and 2 at 2.97 Å) and 8 Au at 2.81 to 2.88 Å [cuboctahedron]", "Au3": "3 Cu (1 at 2.67 and 2 at 2.75 Å), 7 Au at 2.82 to 2.93 Å and 2 Zn at 2.92 Å [cuboctahedron]", "Au4": "1 Cu at 2.75 Å, 9 Au at 2.81 to 2.97 Å and 2 Zn at 2.90 Å [cuboctahedron]", "Zn": "12 Au at 2.71 to 2.92 Å [cuboctahedron]"}, "shortest_distances_of_other_pairs_Å": {"Cu–Zn": 3.87}, "lowest_mixture_of_other_formulas": [{"formula": "CuAu2", "space_group": "I4/mmm", "share_of_atoms": 0.545, "formation_energy_eV_per_atom": -0.046, "structure_is_from": "Alexandria"}, {"formula": "Au3Zn", "space_group": "Cmce", "share_of_atoms": 0.364, "formation_energy_eV_per_atom": -0.149, "structure_is_from": "the Materials Project"}, {"formula": "Au", "share_of_atoms": 0.091}], "energy_above_that_mixture_meV_per_atom": 19}, "structure": {"cell": {"a": 14.082, "b": 4.131, "c": 6.444, "beta": 107.96}, "sites": [["Cu", "4i", 0.2765, 0, 0.3625], ["Au", "4i", 0.1008, 0, 0.4571], ["Au", "4i", 0.1788, 0, 0.9255], ["Au", "4i", 0.3547, 0, 0.7967], ["Au", "4i", 0.4542, 0, 0.2692], ["Zn", "2a", 0, 0, 0]], "relaxed_in": "r²SCAN", "before_relaxation": {"source": "a calculated one from the Alexandria database", "space_group": "C2/m", "cell": {"a": 14.216, "b": 4.186, "c": 6.593, "beta": 109.46}, "sites": [["Cu", "4i", 0.2768, 0, 0.3622], ["Au", "4i", 0.1014, 0, 0.4562], ["Au", "4i", 0.1788, 0, 0.9248], ["Au", "4i", 0.3548, 0, 0.798], ["Au", "4i", 0.4545, 0, 0.2706], ["Zn", "2a", 0, 0, 0]]}}, "notes_on_the_results": {"notes": ["No lower state came from starting with parallel spins."]}, "run_times": {"relaxation_and_ground_state": ["The learned potential PET-MAD, first guess at the structure, which DFT may not use (11 atoms): 22 s on 4 vCPUs (AMD EPYC).", "r²SCAN single point, 2 runs (11 atoms): 16 s (200 k-points, light settings) and 18 s (72 k-points, spin-polarised) on 4 vCPUs (AMD EPYC).", "r²SCAN single point, 3 runs (11 atoms): from 10 s (200 k-points, spin-polarised, light settings) to 16 s (512 k-points) on 16 vCPUs (AMD EPYC), summing to 38 s.", "r²SCAN relaxation, 2 runs (11 atoms): 19 s (225 k-points, 9 steps) and 35 s (512 k-points, 6 steps) on 16 vCPUs (AMD EPYC).", "r²SCAN single point with band energies (11 atoms, 270 k-points, bands at 366 k-points): 20 s on 16 vCPUs (AMD EPYC).", "r²SCAN single point with density of states (11 atoms, 135 k-points, 1,080-point k-mesh for the density of states): 12 s on 16 vCPUs (AMD EPYC).", "r²SCAN+SOC single point with density of states (11 atoms, 135 k-points, 1,080-point k-mesh for the density of states): 67 s on 16 vCPUs (AMD EPYC).", "Together these used 55 vCPU-minutes."]}}